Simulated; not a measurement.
{"formula": "BaCaO2", "space_group": "Pnma", "property": "point defect", "of": {"defect": "interstitial H"}, "method": {"name": "DD-RSH-CAM supercell at one k-point, with the atoms held where r²SCAN left them after a search in PBEsol, and corrected for its size", "program": "VASP 6.6.1, with our DFT code for the band gap and the permittivities, and pydefect 0.10.1 for the correction", "known_error": "Hydrogen's levels were 0.13 eV from measured ones on average in eight semiconductors, though in wide gaps it came out deep where a shallow state is also seen."}, "notes": ["Charges from +1 to −1 were calculated, in a supercell of 64 atoms whose images lie 9.7 Å apart. There, at one mean-value k-point, away from Γ, VASP relaxed eleven defect structures with PBEsol, and then, with r²SCAN, the best at each charge that the defect held. A relaxation stops, often at its first step in the second functional, once it is predicted to gain under 4 meV more in the first or 8 meV in the second, and that gain is counted. One that runs out of steps may have up to 50 meV left. The size correction (after Kumagai and Oba) uses a static permittivity of 15.0 to 18.8 by axis.", "Only its likeliest places were calculated, so a lower one may have been missed. Only the nearest neighbours are listed, so longer bonds may be left out.", "In our tests on nine oxides of Zn, Cd or main-group metals, DD-RSH-CAM's gap was always wider than the measured one, by 0.7 eV on average. So this gap may be too wide, and levels may lie nearer one edge or both than is given.", "The remaining notes are on the crystal's structure and ground state.", "The gap in r²SCAN is typically 20 to 30% too narrow, by our tests."], "caution": "Some of these results are doubtful; see the notes after them.", "structure": {"cell": {"a": 6.256, "b": 3.713, "c": 12.127}, "sites": [["Ba", "4c", 0.0896, 0.25, 0.1421], ["Ca", "4c", 0.413, 0.25, 0.8926], ["O", "4c", 0.1561, 0.25, 0.752], ["O", "4c", 0.2158, 0.25, 0.4817]], "relaxed_in": "r²SCAN", "starting_structure": "a calculated one from the Materials Project"}, "values": {"host_band_gap_eV": 5.66, "stable_charges": null, "transition_levels": [{"charges": "+1/-1", "above_valence_band_eV": null, "below_conduction_band_eV": null}]}, "ground_state": {"method": "r²SCAN", "program": "our DFT code", "energy_above_hull_meV_per_atom": 59, "magnetic_order": "none"}, "notes_on_the_results": {"notes": ["VASP then ran DD-RSH-CAM on two of the defect's structures and on the perfect cell, with the atoms held. Those are the states that were stable in r²SCAN or might become so, and the hybrid hasn't tested any other charge. The valence-band top is the perfect cell's highest level, moved by r²SCAN's step from its k-point to the true top, and the gap of 5.7 eV is DD-RSH-CAM's by our DFT code. DD-RSH-CAM's share of exact exchange falls from 100% at short range to 26% at long range, which is the inverse of the crystal's electronic permittivity, and is half way between at 0.4 Å.", "As the Fermi level rises through the gap, the defect's charge seems to go from +1 to −1. (+1/−1) isn't settled: at a charge of 0, the search for a trapped electron found only one that has at most a quarter of its orbital on any one atom, and whose depth this method can't give. Whatever that state's energy, the charges +1 and −1 cross 3.90 eV above the valence-band top and 1.76 eV below the conduction-band bottom, so the donor level is at least that deep. The charge of −1 may not be stable at all, since the state at a charge of 0 may lie lower.", "Counting from the valence-band top, the study from r²SCAN's energies, in HSE06's gap of 4.3 eV, has (+1/−1) unsettled at 2.73 eV.", "At a charge of +1, it has 1 O at 0.99 Å. At a charge of −1, it has 2 Ca at 2.03 Å and 2 Ba at 2.42 Å."]}, "run_times": {"this_property": ["Our DFT code, r²SCAN DFPT permittivity and Born charges with their ground state (16 atoms, 30 k-points, further k-points of its own for the field's response): 13 s on 16 vCPUs (AMD EPYC).", "Our DFT code, RPA@r²SCAN dielectric matrix at one q-point with its ground state (16 atoms, 4 k-points, 1,175 empty bands, 150 eV screening cutoff): 52 s on 16 vCPUs (AMD EPYC).", "Our DFT code, DD-RSH-CAM single point (16 atoms, 30 k-points): 51 s on 16 vCPUs (AMD EPYC).", "Our DFT code, DD-RSH-CAM's screened stand-in single point with band energies (16 atoms, 30 k-points, bands at 1 k-point): 92 s on 16 vCPUs (AMD EPYC).", "Our DFT code, r²SCAN single point (16 atoms, 30 k-points): 11 s on 4 vCPUs (AMD EPYC).", "Our DFT code, HSE06 single point with band energies (16 atoms, 30 k-points, bands at 1 k-point): 40 s on 16 vCPUs (AMD EPYC).", "Our DFT code, r²SCAN single point with band energies (16 atoms, 64 k-points, bands at 4 k-points): 14 s on 4 vCPUs (AMD EPYC).", "Our DFT code, r²SCAN DFPT Γ-point phonons, permittivity and Born charges with their ground state (16 atoms, 30 k-points, further k-points of its own for the field's response): 34 s on 16 vCPUs (AMD EPYC).", "pydefect, finite-size charge corrections, 16 runs: 2 to 3 s each on 4 vCPUs, summing to 39 s.", "Its runs, timed or not, include those on the perfect crystal, and the semilocal search for the defect's structures."]}}